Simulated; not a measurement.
{"subject": "InGaZnO₄ with Sb on 11.1% of the In sites (1.4×10²¹ cm⁻³)", "series": ["Dopants on 11.1% of the In sites of InGaZnO₄ (1.4×10²¹ cm⁻³)", "Sb on In in InGaZnO₄"], "host": {"name": "InGaZnO₄", "space_group": "R3m", "conventional_vectors_ang": {"a": [-1.655, 2.867, 0.0], "b": [3.311, 0.0, 0.0], "c": [0.0, 0.0, -25.765]}, "about": "Its lattice was relaxed beforehand in our DFT code, with r²SCAN. It's a crystal with its Ga and Zn in separate layers. Real IGZO has those mixed, and in transistors is mostly amorphous.", "conduction_edge_at": "Γ", "valence_edge_at": "0.33 of the way from Γ to Z"}, "cell": {"about": "One neutral dopant in a periodic cell with the undoped lattice, so the dopants form an ordered array, all of them substitutional, with no pairs, clusters or compensating defects. It doesn't show whether so much can be dissolved, or how much of it would be active in a real sample. In particular, one neutral dopant can't form a negative DX centre by taking another's electron.", "formula": "Zn9In8Ga9O36Sb", "nearest_dopants_apart_ang": 9.9, "vectors_ang": [[-4.966, 8.601, 0.0], [9.932, 0.0, 0.0], [4.966, -0.956, -8.588]]}, "structure": {"method": "r²SCAN in VASP 6.6.1 (our patched build), on a k-mesh of 3×3×3, through Γ, with our own optimiser. PBEsol first relaxed 6 starts with no symmetry in a cell of 63 atoms: the dopant on its site, with its neighbours moved out or in, with a bond broken in either of two ways, and shaken. r²SCAN then relaxed the lowest few there, each with the symmetry that it nearly had, and the best once more with no symmetry and a bond stretched. That search was repeated in a cell of 28 atoms, where free electrons cost more, and its best form, if new, was tried too. A form with less symmetry is taken only if it's lower by about 0.03 eV. In r²SCAN, a dopant whose valence differs from the replaced atom's began with a moment, and unless one is given lost it, or was lower without it. A hybrid's own relaxation, which wasn't run, might trap a carrier that this leaves free.", "known_error": "The search can miss a lower form for a dopant with two or more spare electrons. ", "site": "In site, beside 6 O", "point_group": "m", "dopant's_move_ang": 0.12, "bonds_ang": ["O 2.214", "O 2.231", "O 2.231", "O 2.279", "O 2.279", "O 2.295"], "the_replaced_atom's_bonds_ang": ["O 2.185", "O 2.185", "O 2.185", "O 2.191", "O 2.191", "O 2.191"], "atoms_near_the_dopant_ang": ["Sb 0.000 0.000 0.000", "O 0.000 1.881 -1.168", "O 1.642 -0.946 -1.177", "O -1.642 -0.946 -1.177", "O 1.784 1.027 0.977", "O -1.784 1.027 0.977", "O 0.000 -2.075 0.982", "O 0.000 -0.002 -3.156", "In -1.672 2.882 -0.125", "In 1.672 2.882 -0.125", "In 3.336 0.001 -0.126", "In -3.336 0.001 -0.126", "In 1.661 -2.894 -0.128", "In -1.661 -2.894 -0.128", "O 0.000 -0.004 3.454", "Zn 1.674 0.962 2.937", "Zn -1.674 0.962 2.937", "Zn 0.000 -1.941 2.940", "Ga 0.000 1.904 -3.151", "Ga 1.651 -0.962 -3.149", "Ga -1.651 -0.962 -3.149", "O 0.000 3.815 0.938", "O 3.307 -1.912 0.933", "O -3.307 -1.912 0.933", "O 3.319 1.908 -1.205", "O -3.319 1.908 -1.205", "O 0.000 -3.837 -1.204"], "notes": ["This cell's shape keeps only a mirror of the crystal's symmetry."]}, "lattice_strain": {"method": "r²SCAN in VASP 6.6.1 (our patched build): the doped cell's stress, less the undoped cell's and corrected for the plane waves' cutoff and the forces left on its atoms, over the host's stiffness. This is the strain that would free the cell, to first order, averaged over the dopant's orientations. It includes the free carriers' own effect. The bands below are at the undoped lattice, and the gap's further change is the undoped host's under this strain, in r²SCAN.", "known_error": "Against measured lattices, for 17 dopants in Si, Ge, diamond, GaAs, GaSb and two oxides, the median error in the strain over the dopants' density was 0.25 Å³, or 9%, with every sign right, which passed our check. In those oxides, Nb's in SrTiO₃ was 1% too large, and Sn's in In₂O₃ 37% too small. It has no layered host.", "mean_linear_strain_percent": 0.258, "by_axis_percent": {"across c": 0.366, "along c": 0.041}, "linear_strain_over_the_dopants'_density_ang3": 1.89, "gap's_further_change_eV": -0.024}, "bands": {"method": "Each method is a self-consistent run in VASP 6.6.1 (our patched build) on the structure above, with a Gaussian smearing of 0.08 eV and no spin–orbit coupling. Our own script unfolds its orbitals by projecting them on the host's Bloch states. A doped cell's band edge is where most of the weight of the host's edge state has gone, so the dopant's own states may lie in the gap beyond it. Where the dopant splits degenerate states, an edge or valley is the mean of those that fold onto one k-point of the cell. Changes are from the same cell with no dopant, and an edge's own shift is against the mean potential at the cores of the host's atoms beyond the dopant's neighbours. A share on an atom is that of the weight within all the atoms' spheres. Carriers count as free where over half of their orbital (or 35%, if that gives a whole number of them) lies on the host's few states nearest the edge, or nearly all on its nearest dozen, and the edge itself holds some. Two filled orbitals that share one such state evenly count as one. The plane waves reach 430 eV, with the PAW files Ga_d_GW, In_d_GW, O_GW, Sb_GW and Zn_GW. Levels are from the doped cell's valence edge, and their ranges are over the k-points that were run. The dopant's own are the states with over a quarter of their weight on it, within the energies that were looked at. For these levels, an edge that isn't well defined is taken as the undoped cell's, aligned by the potential at the cores, or, in a cell with no free carriers or partly filled band, as its lowest empty level, if that is higher.", "known_error": "Which of a dopant's carriers are bound, and its own levels, weren't checked against measurements, and one dopant in a cell can't be a mixture of charge states. Mo on 6.25% of In₂O₃'s In sites has no free electrons here in HSE06, though measured Mo-doped films have 2 to 5×10²⁰ cm⁻³. In our tests on F in ZnO and Al in Si, a cutoff of 620 eV with finer grids moved the meta-GGAs' change of gap, Fermi level and mass by at most 1%. For Al in 54 atoms of Si, a finer k-mesh moved HSE06's by 3%, 1% and under 1%. The array's shape matters. For 147 dopants in two shapes of cell, scaled to one concentration, r²SCAN's change of gap differed by a median of 0.012 eV (28% of it), and for one in ten by over 0.04 eV, or more than its own size. ", "HSE06, a screened hybrid": {"k_mesh": "2×2×2, shifted off Γ", "spin": "It was run without spin.", "outcome": "It gives no free carriers.", "undoped_gap_eV": 2.995, "conduction_edge": {"note": "It isn't well defined, since the dopant spreads its weight over levels that lie well apart.", "split_between": [{"shift_eV": -1.284, "weight_percent": 43}, {"shift_eV": 0.665, "weight_percent": 56}]}, "valence_edge": {"shift_eV": -0.01, "weight_kept_percent": 99, "on_the_dopant_percent": 0.1}, "gap_between_the_cell's_filled_and_empty_bands_at_the_k_points_run_eV": 1.508, "conduction_band_at_the_level_that_one_electron_for_each_dopant_would_reach": {"slope_over_the_undoped_band's": 0.94, "with_only_the_seven_nearest_put_down_to_the_array": 0.92, "with_the_array's_own_slowing": 0.77, "weight_kept_percent": 80, "on_the_dopant_percent": 3.9, "mostly_in_its_shell": "s", "on_the_replaced_atom_when_undoped_percent": 2.9}, "impurity_bands_in_the_gap": [{"range_at_its_few_k_points_eV": [1.72, 2.16], "on_the_dopant_percent": 33, "on_its_neighbours_percent": 53, "can_hold_electrons": 2}], "dopant's_own_levels": [{"shell": "s", "range_at_its_few_k_points_eV": [2.02, 2.16], "on_the_dopant_percent": 33}, {"shell": "p", "range_at_its_few_k_points_eV": [6.34, 6.63], "on_the_dopant_percent": 41}], "energies_looked_at_eV": [-1.1, 7.2], "notes": ["Its k-mesh is too coarse to give a wide band's mean level or filling, and may part one such band into several entries."]}, "r²SCAN, a meta-GGA": {"k_mesh": "5×5×5, through Γ", "spin": "It was run without spin.", "outcome": "It gives no free carriers.", "undoped_gap_eV": 1.749, "conduction_edge": {"note": "It isn't well defined, since the dopant spreads its weight over levels that lie well apart.", "split_between": [{"shift_eV": -0.721, "weight_percent": 59}, {"shift_eV": 0.801, "weight_percent": 39}]}, "valence_edge": {"shift_eV": -0.003, "weight_kept_percent": 99, "on_the_dopant_percent": 0.0}, "gap_between_the_cell's_filled_and_empty_bands_at_the_k_points_run_eV": 0.925, "impurity_bands_in_the_gap": [{"mean_eV": 1.52, "range_eV": [1.03, 1.63], "filled_percent": 100, "on_the_dopant_percent": 30, "on_its_neighbours_percent": 52, "can_hold_electrons": 2}], "dopant's_own_levels": [{"shell": "s", "lies": "in the gap", "mean_eV": 1.55, "range_eV": [1.35, 1.63], "filled_percent": 100, "on_the_dopant_percent": 31}], "energies_looked_at_eV": [-1.1, 6.1]}, "TASK, a meta-GGA made for band gaps": {"k_mesh": "5×5×5, through Γ", "spin": "It was run without spin.", "outcome": "It gives no free carriers.", "undoped_gap_eV": 2.672, "conduction_edge": {"note": "It isn't well defined, since the dopant spreads its weight over levels that lie well apart.", "split_between": [{"shift_eV": -1.222, "weight_percent": 39}, {"shift_eV": 0.574, "weight_percent": 60}]}, "valence_edge": {"shift_eV": -0.002, "weight_kept_percent": 100, "on_the_dopant_percent": 0.0}, "gap_between_the_cell's_filled_and_empty_bands_at_the_k_points_run_eV": 1.425, "conduction_band_at_the_level_that_one_electron_for_each_dopant_would_reach": {"slope_over_the_undoped_band's": 0.95, "with_only_the_seven_nearest_put_down_to_the_array": 0.93, "with_the_array's_own_slowing": 0.8, "weight_kept_percent": 82, "on_the_dopant_percent": 3.1, "mostly_in_its_shell": "s", "on_the_replaced_atom_when_undoped_percent": 2.8}, "impurity_bands_in_the_gap": [{"mean_eV": 1.75, "range_eV": [1.45, 1.82], "filled_percent": 100, "on_the_dopant_percent": 32, "on_its_neighbours_percent": 55, "can_hold_electrons": 2}], "dopant's_own_levels": [{"shell": "s", "lies": "in the gap", "mean_eV": 1.75, "range_eV": [1.45, 1.82], "filled_percent": 100, "on_the_dopant_percent": 32}, {"shell": "p", "lies": "in the conduction band", "mean_eV": 5.98, "range_eV": [5.72, 6.26], "filled_percent": 0, "on_the_dopant_percent": 39}], "energies_looked_at_eV": [-1.2, 6.7]}, "LAK, a meta-GGA made for gaps and bonding": {"k_mesh": "5×5×5, through Γ", "spin": "It was run without spin.", "outcome": "It gives no free carriers.", "undoped_gap_eV": 1.981, "conduction_edge": {"note": "It isn't well defined, since the dopant spreads its weight over levels that lie well apart.", "split_between": [{"shift_eV": -0.8, "weight_percent": 55}, {"shift_eV": 0.759, "weight_percent": 43}]}, "valence_edge": {"shift_eV": -0.003, "weight_kept_percent": 99, "on_the_dopant_percent": 0.0}, "gap_between_the_cell's_filled_and_empty_bands_at_the_k_points_run_eV": 1.014, "impurity_bands_in_the_gap": [{"mean_eV": 1.63, "range_eV": [1.18, 1.73], "filled_percent": 100, "on_the_dopant_percent": 32, "on_its_neighbours_percent": 51, "can_hold_electrons": 2}], "dopant's_own_levels": [{"shell": "s", "lies": "in the gap", "mean_eV": 1.64, "range_eV": [1.36, 1.73], "filled_percent": 100, "on_the_dopant_percent": 32}], "energies_looked_at_eV": [-1.2, 6.2]}, "agreement": "The methods agree on the number of free carriers."}, "run_times": ["PBEsol relaxation of a doped cell in VASP, 12 runs (28 to 63 atoms): 66 to 544 s each on 8 vCPUs (AMD EPYC).", "r²SCAN relaxation of a doped cell in VASP, 11 runs (63 atoms): 1,319 to 4,414 s each on 32 vCPUs (AMD EPYC, Intel Xeon).", "r²SCAN relaxation of a doped cell in VASP, 4 runs (28 atoms): 631 to 2,141 s each on 16 vCPUs (AMD EPYC, Intel Xeon).", "r²SCAN bands of the doped cell in VASP (63 atoms): 2,260 s on 32 vCPUs (AMD EPYC).", "r²SCAN stress of the doped cell in VASP (63 atoms): 4,076 s on 32 vCPUs (Intel Xeon).", "r²SCAN stress of the undoped cell in VASP (63 atoms): 3,792 s on 32 vCPUs (AMD EPYC).", "r²SCAN bands of the undoped cell in VASP (63 atoms): 1,453 s on 32 vCPUs (AMD EPYC).", "TASK bands of the doped cell in VASP (63 atoms): 2,868 s on 32 vCPUs (AMD EPYC).", "TASK bands of the undoped cell in VASP (63 atoms): 4,301 s on 32 vCPUs (AMD EPYC).", "LAK bands of the doped cell in VASP (63 atoms): 3,328 s on 32 vCPUs (Intel Xeon).", "LAK bands of the undoped cell in VASP (63 atoms): 1,770 s on 32 vCPUs (Intel Xeon).", "HSE06 bands of the doped cell in VASP (63 atoms): 5,934 s on 32 vCPUs (Intel Xeon).", "HSE06 bands of the undoped cell in VASP (63 atoms): 5,249 s on 32 vCPUs (AMD EPYC)."]}